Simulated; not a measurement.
{"formula": "Zn2SiO4", "space_group": "R-3", "property": "elastic stiffness", "method": {"name": "r²SCAN, from the stresses under strains of about 1% with the atoms relaxed, at 0 K", "program": "dft", "known_error": "In our tests of r²SCAN on semiconductors and insulators without moments, the bulk modulus was typically 6% from the measured one (167 crystals), and the shear modulus 4%, mostly too high (57)."}, "notes": ["The constants are the independent ones, in Voigt's notation, with x along a and y in the plane of a and b.", "The first three moduli are a polycrystal's, as Hill's means of Reuss's and Voigt's bounds, and they give the sound speeds and the Debye temperature. The hydrostatic bulk modulus is a single crystal's, in the limit of zero pressure. The minimum conductivity is Cahill's estimate of what vibrations alone would carry in the same solid fully disordered, at high temperature, and isn't the crystal's.", "An elastically stable crystal can still have unstable vibrations.", "The remaining notes are on the crystal's structure and ground state.", "The gap in r²SCAN is typically 20 to 30% too narrow, by our tests."], "structure": {"cell": {"a": 13.944, "c": 9.288}, "sites": [["Zn", "18f", 0.0171, 0.2095, 0.0844], ["Zn", "18f", 0.0222, 0.2144, 0.4184], ["Si", "18f", 0.0155, 0.2114, 0.7504], ["O", "18f", 0.0035, 0.3219, 0.7488], ["O", "18f", 0.0771, 0.2058, 0.8965], ["O", "18f", 0.0821, 0.208, 0.6068], ["O", "18f", 0.1049, 0.2153, 0.2501]], "relaxed_in": "r²SCAN", "starting_structure": "a measured one from the Crystallography Open Database"}, "values": {"bulk_modulus_GPa": 138, "shear_modulus_GPa": 35.8, "young_modulus_GPa": 98.7, "poisson_ratio": 0.38, "elastically_stable": true, "elastic_constants_GPa": {"C11": 181, "C12": 120, "C13": 98.0, "C33": 254, "C44": 29.4, "C14": 1.2, "C15": -0.6}, "density_g_per_cm3": 4.26, "hydrostatic_bulk_modulus_GPa": 137, "bulk_modulus_bounds_GPa": [137, 139], "shear_modulus_bounds_GPa": [33.7, 37.8], "universal_anisotropy_index": 0.63, "bulk_over_shear_modulus": 3.86, "young_moduli_along_x_y_z_GPa": [95.6, 95.6, 190], "linear_compressibilities_along_x_y_z_per_TPa": [2.73, 2.73, 1.83], "longitudinal_sound_speed_km_per_s": 6.6, "transverse_sound_speed_km_per_s": 2.9, "mean_sound_speed_km_per_s": 3.27, "debye_temperature_K": 421, "minimum_lattice_thermal_conductivity_W_per_m_K": 1.3}, "measured": ["The measured hardness is 6.6 GPa, a Vickers hardness, under 10 N, by indentation (Dai et al., Journal of Advanced Ceramics, 2022).", "A hardness depends on the load, and on the sample's defects and grain size.", "Measured: Debye temperature 815 K (willemite, 298 K, calorimetric, effective value from room-temperature heat capacity).", "Measured: Debye temperature 815 K (willemite, 298 K, calorimetric, effective value from heat capacity at room temperature).", "Measured: density 4 g/cm³ (willemite, specific gravity of mineral).", "Measured: density 4 g/cm³ (willemite).", "Measured: density 4 g/cm³ (willemite, specific gravity)."], "ground_state": {"method": "r²SCAN", "program": "dft", "energy_above_hull_meV_per_atom": 0, "magnetic_order": "none"}, "run_times": {"this_property": ["r²SCAN relaxation in a fixed cell for the elastic constants, 5 runs (42 atoms, 54 k-points): from 28 s (3 steps) to 88 s (5 steps) on 16 vCPUs (AMD EPYC), summing to 6.0 min."]}}